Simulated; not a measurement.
{"formula": "NiPdZnGa", "space_group": "P4mm", "property": "electric field gradients and quadrupole couplings", "method": {"name": "r²SCAN", "program": "our DFT code", "known_error": "In our tests on 74 crystals, 83 quadrupole couplings of various elements lay typically 10% from the measured ones, and within 25% four times in five, though small ones can be far off."}, "notes": ["The gradients are for atoms at rest. Vzz is the tensor's principal value of largest size. A coupling is the size of eQVzz/h, for the isotope's tabulated quadrupole moment Q (Stone, IAEA, INDC(NDS)-0833, 2021).", "The gradient at Pd is what is left of large parts that cancel. In our repeats of gradients over 0.3 × 10²¹ V/m² that passed our other checks, our DFT code's and VASP's sizes differed by over a quarter at 3 of 36 sites of Pd and 12 of 55 of Pt.", "The gradient at Ni is less sure than the known error says. In our repeats of gradients over 0.3 × 10²¹ V/m² that passed our other checks, our DFT code's and VASP's sizes differed by over a quarter at 17 of 48 sites of Ni and 12 of 44 of Ir, against 4% of all others."], "caution": "Some of these results are doubtful; see the notes after them.", "structure": {"cell": {"a": 2.938, "c": 6.012}, "sites": [["Ni", "1a", 0, 0, 0], ["Pd", "1a", 0, 0, 0.4879], ["Zn", "1b", 0.5, 0.5, 0.7627], ["Ga", "1b", 0.5, 0.5, 0.2201]], "relaxed_in": "r²SCAN", "starting_structure": "a calculated one from the Alexandria database"}, "values": {"sites": {"Ni": {"Vzz_1e21_V_per_m2": -0.44, "asymmetry": 0.0, "isotope": "61Ni", "quadrupole_coupling_size_MHz": 1.71, "highest_NQR_line_MHz": 0.856}, "Pd": {"Vzz_1e21_V_per_m2": 0.93, "asymmetry": 0.0, "isotope": "105Pd", "quadrupole_coupling_size_MHz": 14.9, "highest_NQR_line_MHz": 4.47}, "Zn": {"Vzz_1e21_V_per_m2": 0.11, "asymmetry": 0.0, "isotope": "67Zn", "quadrupole_coupling_size_MHz": 0.322, "highest_NQR_line_MHz": 0.097}, "Ga": {"Vzz_1e21_V_per_m2": -0.9, "asymmetry": 0.0, "Vzz_axis": "along c (towards a neighbouring Zn)", "isotope": "69Ga", "quadrupole_coupling_size_MHz": 3.73, "highest_NQR_line_MHz": 1.86}}}, "ground_state": {"method": "r²SCAN", "program": "our DFT code", "energy_above_hull_meV_per_atom": 56, "magnetic_order": "none"}, "notes_on_the_results": {"notes": ["By Löwdin's projections, Ga's p orbital along the axis of Vzz holds 0.97 electrons, and the two across it 0.81 each on average. These counts move charge from anions to cations, so they compare only between sites with like neighbours, and to about 0.03 electron. In our tests an imbalance of under 0.2 electron followed the gradient poorly.", "At Ni, Pd and Zn, a coarser mesh of k-points may change the gradient by up to a quarter, or by 0.04 × 10²¹ V/m² where it is small."]}, "run_times": {"this_property": ["Our DFT code, r²SCAN single point with electric field gradients (4 atoms, 18,772 k-points): 31 s on 16 vCPUs (AMD EPYC).", "Our DFT code, r²SCAN single point with electric field gradients (4 atoms, 7,744 k-points): 62 s on 4 vCPUs (AMD EPYC).", "Our DFT code, r²SCAN single point (4 atoms, 3,872 k-points): 37 s on 4 vCPUs (AMD EPYC).", "Together these used 15 vCPU-minutes."]}}